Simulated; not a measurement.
{"series": "on α-cristobalite SiO₂(101) with 4.9 single silanols per nm²: H₂O replaces one Cl of grafted WCl₅ after another", "what_changes": "the number of ligands already replaced", "about": "These values are gathered from the members' own records, and the series may have further members that aren't given here. A pair of members is compared in the methods that have both. The methods disagree on it if two put it in opposite orders, each by more than any stated margin, and it's otherwise too close to tell if one is within that margin. Signs are counted likewise. A percentage is null where the mean size is within the margin. Agreement between methods doesn't show that they're right.", "quantities": [{"quantity": "the barrier from the lowest earlier minimum on the surface to the saddle, in eV", "methods_and_checks": [{"for": ["0"], "about": "Plane-wave PAW DFT on slabs in the DFT code, with no zero-point terms. A learned potential proposed the structures, r²SCAN+rVV10 converged them, and any other method is a single point on those. This sort of step missed our check against measurements. Against 4 measured apparent activation energies, of silanes with silica's OH and of water with Al–CH₃, with zero-point terms added, r²SCAN+rVV10 was off by 0.27 eV on average (31% of their mean size), and too low in 2. On the same structures the error was 0.26 eV (30%) in HSE06-D3(BJ), 0.28 eV (33%) in rev-vdW-DF2, 0.48 eV (56%) in RPBE. Of 5 differences over 0.3 eV between those cases, r²SCAN+rVV10 had the right sign in 3, and was off by 0.45 eV (55%) on average. One reference was measured in supercritical CO₂, and one is our slope through two measured rates. No barrier of a metal precursor, or on a nitride, was checked. As a rough test of energies, one molecule's ligand exchanges in r²SCAN+rVV10 released this share of a whole cycle's measured heat, which includes the film's condensation: 72% for Al₂O₃. RPBE has no dispersion term, so can put a state that dispersion binds, as it does a large adsorbed molecule, far too high. The methods' agreement is therefore also counted without it. A value “on a cluster” is a hybrid's on the slab, corrected to the named method on a cluster that is cut from it, and so isn't independent of that hybrid's."}, {"for": ["1"], "about": "Plane-wave PAW DFT on slabs in the DFT code, with no zero-point terms. A learned potential proposed the structures, r²SCAN+rVV10 converged them, and any other method is a single point on those. This sort of step missed our check against measurements. Against 4 measured apparent activation energies, of silanes with silica's OH and of water with Al–CH₃, with zero-point terms added, r²SCAN+rVV10 was off by 0.27 eV on average (31% of their mean size), and too low in 2. On the same structures the error was 0.26 eV (30%) in HSE06-D3(BJ), 0.28 eV (33%) in rev-vdW-DF2, 0.48 eV (56%) in RPBE. Of 5 differences over 0.3 eV between those cases, r²SCAN+rVV10 had the right sign in 3, and was off by 0.45 eV (55%) on average. One reference was measured in supercritical CO₂, and one is our slope through two measured rates. No barrier of a metal precursor, or on a nitride, was checked. As a rough test of energies, one molecule's ligand exchanges in r²SCAN+rVV10 released this share of a whole cycle's measured heat, which includes the film's condensation: 72% for Al₂O₃. RPBE has no dispersion term, so can put a state that dispersion binds, as it does a large adsorbed molecule, far too high. The methods' agreement is therefore also counted without it."}], "members": [{"member": "0", "note": "Its own record lists a doubt. Its saddle is very loose, or another motion's.", "r²SCAN+rVV10": 1.11, "HSE06-D3(BJ)": 1.15, "rev-vdW-DF2": 1.04, "RPBE": 0.98, "ωB97M-V on a cluster": 1.11}, {"member": "1", "note": "Its own record lists a doubt.", "r²SCAN+rVV10": 1.11, "HSE06-D3(BJ)": 1.13, "rev-vdW-DF2": 1.01, "RPBE": 0.83, "ωB97M-V": 1.15}], "agreement": {"margin": 0.03, "all methods but RPBE and ωB97M-V on a cluster": {"on_each_member's_sign": {"agree": 2, "disagree": 0}, "on_each_pair's_order": {"agree": 0, "disagree": 0, "too_close_to_tell": 1}}, "all methods": {"on_each_member's_sign": {"agree": 2, "disagree": 0}, "on_each_pair's_order": {"agree": 0, "disagree": 0, "too_close_to_tell": 1}}, "HSE06-D3(BJ) against r²SCAN+rVV10": {"on_each_member's_sign": {"agree": 2, "disagree": 0}, "on_each_pair's_order": {"agree": 0, "disagree": 0, "too_close_to_tell": 1}, "mean_difference": 0.03, "mean_absolute_difference_as_percent_of_the_mean_size": 2.7, "mean_absolute_difference_in_changes_between_members_as_percent_of_their_mean_size": null}, "rev-vdW-DF2 against r²SCAN+rVV10": {"on_each_member's_sign": {"agree": 2, "disagree": 0}, "on_each_pair's_order": {"agree": 0, "disagree": 0, "too_close_to_tell": 1}, "mean_difference": -0.085, "mean_absolute_difference_as_percent_of_the_mean_size": 7.7, "mean_absolute_difference_in_changes_between_members_as_percent_of_their_mean_size": null}, "RPBE against r²SCAN+rVV10": {"on_each_member's_sign": {"agree": 2, "disagree": 0}, "on_each_pair's_order": {"agree": 0, "disagree": 0, "too_close_to_tell": 1}, "mean_difference": -0.205, "mean_absolute_difference_as_percent_of_the_mean_size": 18.5, "mean_absolute_difference_in_changes_between_members_as_percent_of_their_mean_size": null}}}, {"quantity": "the largest rise on the whole way from the reactants to the products, any desorption included, in eV", "methods_and_checks": [{"for": ["0"], "about": "Plane-wave PAW DFT on slabs in the DFT code, with no zero-point terms. A learned potential proposed the structures, r²SCAN+rVV10 converged them, and any other method is a single point on those. This sort of step missed our check against measurements. Against 4 measured apparent activation energies, of silanes with silica's OH and of water with Al–CH₃, with zero-point terms added, r²SCAN+rVV10 was off by 0.27 eV on average (31% of their mean size), and too low in 2. On the same structures the error was 0.26 eV (30%) in HSE06-D3(BJ), 0.28 eV (33%) in rev-vdW-DF2, 0.48 eV (56%) in RPBE. Of 5 differences over 0.3 eV between those cases, r²SCAN+rVV10 had the right sign in 3, and was off by 0.45 eV (55%) on average. One reference was measured in supercritical CO₂, and one is our slope through two measured rates. No barrier of a metal precursor, or on a nitride, was checked. As a rough test of energies, one molecule's ligand exchanges in r²SCAN+rVV10 released this share of a whole cycle's measured heat, which includes the film's condensation: 72% for Al₂O₃. RPBE has no dispersion term, so can put a state that dispersion binds, as it does a large adsorbed molecule, far too high. The methods' agreement is therefore also counted without it. A value “on a cluster” is a hybrid's on the slab, corrected to the named method on a cluster that is cut from it, and so isn't independent of that hybrid's."}, {"for": ["1"], "about": "Plane-wave PAW DFT on slabs in the DFT code, with no zero-point terms. A learned potential proposed the structures, r²SCAN+rVV10 converged them, and any other method is a single point on those. This sort of step missed our check against measurements. Against 4 measured apparent activation energies, of silanes with silica's OH and of water with Al–CH₃, with zero-point terms added, r²SCAN+rVV10 was off by 0.27 eV on average (31% of their mean size), and too low in 2. On the same structures the error was 0.26 eV (30%) in HSE06-D3(BJ), 0.28 eV (33%) in rev-vdW-DF2, 0.48 eV (56%) in RPBE. Of 5 differences over 0.3 eV between those cases, r²SCAN+rVV10 had the right sign in 3, and was off by 0.45 eV (55%) on average. One reference was measured in supercritical CO₂, and one is our slope through two measured rates. No barrier of a metal precursor, or on a nitride, was checked. As a rough test of energies, one molecule's ligand exchanges in r²SCAN+rVV10 released this share of a whole cycle's measured heat, which includes the film's condensation: 72% for Al₂O₃. RPBE has no dispersion term, so can put a state that dispersion binds, as it does a large adsorbed molecule, far too high. The methods' agreement is therefore also counted without it."}], "members": [{"member": "0", "note": "Its own record lists a doubt.", "r²SCAN+rVV10": 1.56, "HSE06-D3(BJ)": 1.48, "rev-vdW-DF2": 1.41, "RPBE": 0.98, "ωB97M-V on a cluster": 1.44}, {"member": "1", "note": "Its own record lists a doubt.", "r²SCAN+rVV10": 1.44, "HSE06-D3(BJ)": 1.4, "rev-vdW-DF2": 1.26, "RPBE": 0.83, "ωB97M-V": 1.41}], "agreement": {"margin": 0.03, "all methods but RPBE and ωB97M-V on a cluster": {"on_each_member's_sign": {"agree": 2, "disagree": 0}, "on_each_pair's_order": {"agree": 1, "disagree": 0}}, "all methods": {"on_each_member's_sign": {"agree": 2, "disagree": 0}, "on_each_pair's_order": {"agree": 1, "disagree": 0}}, "HSE06-D3(BJ) against r²SCAN+rVV10": {"on_each_member's_sign": {"agree": 2, "disagree": 0}, "on_each_pair's_order": {"agree": 1, "disagree": 0}, "mean_difference": -0.06, "mean_absolute_difference_as_percent_of_the_mean_size": 4.0, "mean_absolute_difference_in_changes_between_members_as_percent_of_their_mean_size": 33.3}, "rev-vdW-DF2 against r²SCAN+rVV10": {"on_each_member's_sign": {"agree": 2, "disagree": 0}, "on_each_pair's_order": {"agree": 1, "disagree": 0}, "mean_difference": -0.165, "mean_absolute_difference_as_percent_of_the_mean_size": 11.0, "mean_absolute_difference_in_changes_between_members_as_percent_of_their_mean_size": 25.0}, "RPBE against r²SCAN+rVV10": {"on_each_member's_sign": {"agree": 2, "disagree": 0}, "on_each_pair's_order": {"agree": 1, "disagree": 0}, "mean_difference": -0.595, "mean_absolute_difference_as_percent_of_the_mean_size": 39.7, "mean_absolute_difference_in_changes_between_members_as_percent_of_their_mean_size": 25.0}}}, {"quantity": "the saddle's energy from the gas, in eV", "methods_and_checks": [{"for": ["0"], "about": "Plane-wave PAW DFT on slabs in the DFT code, with no zero-point terms. A learned potential proposed the structures, r²SCAN+rVV10 converged them, and any other method is a single point on those. This sort of step missed our check against measurements. Against 4 measured apparent activation energies, of silanes with silica's OH and of water with Al–CH₃, with zero-point terms added, r²SCAN+rVV10 was off by 0.27 eV on average (31% of their mean size), and too low in 2. On the same structures the error was 0.26 eV (30%) in HSE06-D3(BJ), 0.28 eV (33%) in rev-vdW-DF2, 0.48 eV (56%) in RPBE. Of 5 differences over 0.3 eV between those cases, r²SCAN+rVV10 had the right sign in 3, and was off by 0.45 eV (55%) on average. One reference was measured in supercritical CO₂, and one is our slope through two measured rates. No barrier of a metal precursor, or on a nitride, was checked. As a rough test of energies, one molecule's ligand exchanges in r²SCAN+rVV10 released this share of a whole cycle's measured heat, which includes the film's condensation: 72% for Al₂O₃. RPBE has no dispersion term, so can put a state that dispersion binds, as it does a large adsorbed molecule, far too high. The methods' agreement is therefore also counted without it. A value “on a cluster” is a hybrid's on the slab, corrected to the named method on a cluster that is cut from it, and so isn't independent of that hybrid's."}, {"for": ["1"], "about": "Plane-wave PAW DFT on slabs in the DFT code, with no zero-point terms. A learned potential proposed the structures, r²SCAN+rVV10 converged them, and any other method is a single point on those. This sort of step missed our check against measurements. Against 4 measured apparent activation energies, of silanes with silica's OH and of water with Al–CH₃, with zero-point terms added, r²SCAN+rVV10 was off by 0.27 eV on average (31% of their mean size), and too low in 2. On the same structures the error was 0.26 eV (30%) in HSE06-D3(BJ), 0.28 eV (33%) in rev-vdW-DF2, 0.48 eV (56%) in RPBE. Of 5 differences over 0.3 eV between those cases, r²SCAN+rVV10 had the right sign in 3, and was off by 0.45 eV (55%) on average. One reference was measured in supercritical CO₂, and one is our slope through two measured rates. No barrier of a metal precursor, or on a nitride, was checked. As a rough test of energies, one molecule's ligand exchanges in r²SCAN+rVV10 released this share of a whole cycle's measured heat, which includes the film's condensation: 72% for Al₂O₃. RPBE has no dispersion term, so can put a state that dispersion binds, as it does a large adsorbed molecule, far too high. The methods' agreement is therefore also counted without it."}], "members": [{"member": "0", "note": "Its own record lists a doubt. Its saddle is very loose, or another motion's.", "r²SCAN+rVV10": -0.24, "HSE06-D3(BJ)": -0.2, "rev-vdW-DF2": -0.19, "RPBE": 0.0, "ωB97M-V on a cluster": -0.21}, {"member": "1", "note": "Its own record lists a doubt.", "r²SCAN+rVV10": -0.11, "HSE06-D3(BJ)": -0.08, "rev-vdW-DF2": -0.09, "RPBE": 0.02, "ωB97M-V": -0.02}], "agreement": {"margin": 0.03, "all methods but RPBE and ωB97M-V on a cluster": {"on_each_member's_sign": {"agree": 1, "disagree": 0, "too_close_to_tell": 1}, "on_each_pair's_order": {"agree": 1, "disagree": 0}}, "all methods": {"on_each_member's_sign": {"agree": 0, "disagree": 0, "too_close_to_tell": 2}, "on_each_pair's_order": {"agree": 0, "disagree": 0, "too_close_to_tell": 1}}, "HSE06-D3(BJ) against r²SCAN+rVV10": {"on_each_member's_sign": {"agree": 2, "disagree": 0}, "on_each_pair's_order": {"agree": 1, "disagree": 0}, "mean_difference": 0.035, "mean_absolute_difference_as_percent_of_the_mean_size": 20.0, "mean_absolute_difference_in_changes_between_members_as_percent_of_their_mean_size": 7.7}, "rev-vdW-DF2 against r²SCAN+rVV10": {"on_each_member's_sign": {"agree": 2, "disagree": 0}, "on_each_pair's_order": {"agree": 1, "disagree": 0}, "mean_difference": 0.035, "mean_absolute_difference_as_percent_of_the_mean_size": 20.0, "mean_absolute_difference_in_changes_between_members_as_percent_of_their_mean_size": 23.1}, "RPBE against r²SCAN+rVV10": {"on_each_member's_sign": {"agree": 0, "disagree": 0, "too_close_to_tell": 2}, "on_each_pair's_order": {"agree": 0, "disagree": 0, "too_close_to_tell": 1}, "mean_difference": 0.185, "mean_absolute_difference_as_percent_of_the_mean_size": 105.7, "mean_absolute_difference_in_changes_between_members_as_percent_of_their_mean_size": 84.6}}}, {"quantity": "the adsorption energy, in eV", "methods_and_checks": [{"for": ["0"], "about": "Plane-wave PAW DFT on slabs in the DFT code, with no zero-point terms. A learned potential proposed the structures, r²SCAN+rVV10 converged them, and any other method is a single point on those. This sort of step missed our check against measurements. Against 4 measured apparent activation energies, of silanes with silica's OH and of water with Al–CH₃, with zero-point terms added, r²SCAN+rVV10 was off by 0.27 eV on average (31% of their mean size), and too low in 2. On the same structures the error was 0.26 eV (30%) in HSE06-D3(BJ), 0.28 eV (33%) in rev-vdW-DF2, 0.48 eV (56%) in RPBE. Of 5 differences over 0.3 eV between those cases, r²SCAN+rVV10 had the right sign in 3, and was off by 0.45 eV (55%) on average. One reference was measured in supercritical CO₂, and one is our slope through two measured rates. No barrier of a metal precursor, or on a nitride, was checked. As a rough test of energies, one molecule's ligand exchanges in r²SCAN+rVV10 released this share of a whole cycle's measured heat, which includes the film's condensation: 72% for Al₂O₃. RPBE has no dispersion term, so can put a state that dispersion binds, as it does a large adsorbed molecule, far too high. The methods' agreement is therefore also counted without it. A value “on a cluster” is a hybrid's on the slab, corrected to the named method on a cluster that is cut from it, and so isn't independent of that hybrid's."}, {"for": ["1"], "about": "Plane-wave PAW DFT on slabs in the DFT code, with no zero-point terms. A learned potential proposed the structures, r²SCAN+rVV10 converged them, and any other method is a single point on those. This sort of step missed our check against measurements. Against 4 measured apparent activation energies, of silanes with silica's OH and of water with Al–CH₃, with zero-point terms added, r²SCAN+rVV10 was off by 0.27 eV on average (31% of their mean size), and too low in 2. On the same structures the error was 0.26 eV (30%) in HSE06-D3(BJ), 0.28 eV (33%) in rev-vdW-DF2, 0.48 eV (56%) in RPBE. Of 5 differences over 0.3 eV between those cases, r²SCAN+rVV10 had the right sign in 3, and was off by 0.45 eV (55%) on average. One reference was measured in supercritical CO₂, and one is our slope through two measured rates. No barrier of a metal precursor, or on a nitride, was checked. As a rough test of energies, one molecule's ligand exchanges in r²SCAN+rVV10 released this share of a whole cycle's measured heat, which includes the film's condensation: 72% for Al₂O₃. RPBE has no dispersion term, so can put a state that dispersion binds, as it does a large adsorbed molecule, far too high. The methods' agreement is therefore also counted without it."}], "members": [{"member": "0", "note": "Its own record lists a doubt. In its adsorbed state a bond of the surface's own has already changed.", "r²SCAN+rVV10": -1.35, "HSE06-D3(BJ)": -1.35, "rev-vdW-DF2": -1.23, "RPBE": -0.98, "ωB97M-V on a cluster": -1.32}, {"member": "1", "note": "Its own record lists a doubt. In its adsorbed state a bond of the surface's own has already changed.", "r²SCAN+rVV10": -1.21, "HSE06-D3(BJ)": -1.2, "rev-vdW-DF2": -1.1, "RPBE": -0.81, "ωB97M-V": -1.17}], "agreement": {"margin": 0.03, "all methods but RPBE and ωB97M-V on a cluster": {"on_each_member's_sign": {"agree": 2, "disagree": 0}, "on_each_pair's_order": {"agree": 1, "disagree": 0}}, "all methods": {"on_each_member's_sign": {"agree": 2, "disagree": 0}, "on_each_pair's_order": {"agree": 1, "disagree": 0}}, "HSE06-D3(BJ) against r²SCAN+rVV10": {"on_each_member's_sign": {"agree": 2, "disagree": 0}, "on_each_pair's_order": {"agree": 1, "disagree": 0}, "mean_difference": 0.005, "mean_absolute_difference_as_percent_of_the_mean_size": 0.4, "mean_absolute_difference_in_changes_between_members_as_percent_of_their_mean_size": 7.1}, "rev-vdW-DF2 against r²SCAN+rVV10": {"on_each_member's_sign": {"agree": 2, "disagree": 0}, "on_each_pair's_order": {"agree": 1, "disagree": 0}, "mean_difference": 0.115, "mean_absolute_difference_as_percent_of_the_mean_size": 9.0, "mean_absolute_difference_in_changes_between_members_as_percent_of_their_mean_size": 7.1}, "RPBE against r²SCAN+rVV10": {"on_each_member's_sign": {"agree": 2, "disagree": 0}, "on_each_pair's_order": {"agree": 1, "disagree": 0}, "mean_difference": 0.385, "mean_absolute_difference_as_percent_of_the_mean_size": 30.1, "mean_absolute_difference_in_changes_between_members_as_percent_of_their_mean_size": 21.4}}}, {"quantity": "the reaction energy, in eV"}]}